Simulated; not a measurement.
{"formula": "La2CdPtO6", "space_group": "P2_1/c", "property": "electric field gradients and quadrupole couplings", "method": {"name": "r²SCAN", "program": "dft", "known_error": "In our tests on 74 crystals, 83 quadrupole couplings of various elements lay typically 10% from the measured ones, and within 25% four times in five, though small ones can be far off."}, "notes": ["The gradients are for atoms at rest. Vzz is the tensor's principal value of largest size. A coupling is the size of eQVzz/h, for the isotope's tabulated quadrupole moment Q (Stone, IAEA, INDC(NDS)-0833, 2021). A site's number counts its element's sites in the structure's order.", "Spin–orbit coupling is left out, which can move the gradients at and beside Pt. In our tests it moved some heavy elements' by next to nothing, and Bi's in Bi₂Se₃ by over half.", "The remaining notes are on the crystal's structure and ground state.", "The gap of an oxide of Zn, Cd, In or tetravalent Sn in r²SCAN is often half the real one.", "With spin–orbit coupling a gap in r²SCAN is usually too narrow, so it needn't be nearer the real one than the gap without."], "caution": "Some of these results are doubtful; see the notes after them.", "values": {"sites": {"La": {"Vzz_1e21_V_per_m2": -12.4, "asymmetry": 0.27, "Vzz_axis": "at 76° to its shortest bond (to O)", "isotope": "139La", "quadrupole_coupling_size_MHz": 61.8, "highest_NQR_line_MHz": 13.1}, "Cd": {"Vzz_1e21_V_per_m2": -2.44, "asymmetry": 0.65}, "Pt": {"Vzz_1e21_V_per_m2": null}, "O1": {"Vzz_1e21_V_per_m2": 11.7, "asymmetry": 0.15, "isotope": "17O", "quadrupole_coupling_size_MHz": 7.24, "highest_NQR_line_MHz": 2.16}, "O2": {"Vzz_1e21_V_per_m2": 12.0, "asymmetry": 0.06, "isotope": "17O", "quadrupole_coupling_size_MHz": 7.44, "highest_NQR_line_MHz": 2.23}, "O3": {"Vzz_1e21_V_per_m2": 11.9, "asymmetry": 0.07, "isotope": "17O", "quadrupole_coupling_size_MHz": 7.35, "highest_NQR_line_MHz": 2.2}}}, "structure": {"cell": {"a": 5.648, "b": 5.981, "c": 9.864, "beta": 124.74}, "sites": [["La", "4e", 0.2674, 0.0631, 0.7488], ["Cd", "2a", 0, 0, 0], ["Pt", "2d", 0.5, 0, 0.5], ["O", "4e", 0.1534, 0.0438, 0.2649], ["O", "4e", 0.258, 0.6833, 0.0522], ["O", "4e", 0.3868, 0.2144, 0.0626]], "relaxed_in": "r²SCAN", "starting_structure": "a calculated one from the Alexandria database"}, "ground_state": {"method": "r²SCAN", "program": "dft", "energy_above_hull_meV_per_atom": 0, "magnetic_order": "none"}, "notes_on_the_results": {"notes": ["In 10²¹ V/m², Vzz comes out as −2.1 (asymmetry 0.92) at Pt. That isn't given as a value, since it's what is left of large parts that cancel, on which our codes have disagreed.", "Where the asymmetry is near 1, Vzz's sign and axis say little."]}, "run_times": {"this_property": ["r²SCAN single point with electric field gradients (20 atoms, 150 k-points): 17 s on 16 vCPUs (Intel Xeon)."]}}